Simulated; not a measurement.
{"formula": "BaBi2As2", "space_group": "R-3m", "property": "band gap", "method": {"name": "HSE06, without phonons or spin–orbit coupling, but for the values that name the coupling", "program": "dft", "known_error": "In our tests HSE06 closed several narrow gaps, of up to 0.3 eV, and an optical one of 0.75 eV. A zero can also be false where the real crystal has a lower symmetry."}, "values": {"band_gap_eV": 0.0, "band_gap_with_spin_orbit_eV": 0.0}, "structure": {"cell": {"a": 4.654, "c": 25.267}, "sites": [["Ba", "3a", 0, 0, 0], ["Bi", "6c", 0, 0, 0.2116], ["As", "6c", 0, 0, 0.4122]], "relaxed_in": "r²SCAN+rVV10", "starting_structure": "a calculated one from the Alexandria database"}, "ground_state": {"method": "r²SCAN+rVV10", "program": "dft", "energy_above_hull_meV_per_atom": 113, "band_gap_eV": 0.0, "band_gap_with_spin_orbit_eV": 0.0, "magnetic_order": "none"}, "notes_on_the_results": {"notes": ["When HSE06 is made self-consistent with spin–orbit coupling, there is still no gap."]}, "run_times": {"this_property": ["HSE06 single point with band energies (5 atoms, 108 k-points, bands at 5 k-points): 50 s on 16 vCPUs (Intel Xeon).", "r²SCAN+SOC single point with band energies (5 atoms, 196 k-points, with a search for the band edges over many further k-points): 11 s on 16 vCPUs (Intel Xeon).", "HSE06+SOC single point with band energies (5 atoms, 108 k-points, bands at 4 k-points): 6.3 min on 16 vCPUs (Intel Xeon).", "r²SCAN single point, 2 runs (5 atoms): 8 s (64 k-points) and 18 s (578 k-points) on 4 vCPUs (Intel Xeon).", "r²SCAN single point with band energies (5 atoms, 338 k-points, bands at 154 k-points): 66 s on 4 vCPUs (Intel Xeon).", "Together these used 2.1 vCPU-hours."]}}